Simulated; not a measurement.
{"series": "Ions by the loss of NEt2 from M(NH2)(NEt2), in the gas", "what_changes": "the central atom, M", "about": "These values are gathered from the members' own records, and the series may have further members that aren't given here. A pair of members is compared in the methods that have both. The methods disagree on it if two put it in opposite orders, each by more than any stated margin, and it's otherwise too close to tell if one is within that margin. Signs are counted likewise. A percentage is null where the mean size is within the margin. Agreement between methods doesn't show that they're right.", "quantities": [{"quantity": "the threshold at 0 K of dissociative attachment, with the electron on what is lost, in eV", "methods_and_checks": ["A threshold is the least energy that an electron has to bring for the parts at rest, with no barrier or resonance calculated, and a negative one means that the step gives out energy. Single points in PySCF, in a triple-zeta basis with diffuse functions (quadruple zeta for CCSD(T)), on ωB97X-D3(BJ) structures, with a shared spin–orbit shift and, unless the value is vertical, zero-point energy. A member may never have been made. Each ion has the lowest form that any start reached. Other isomers weren't searched for, and may lie lower. Thresholds of attachment aren't checked against measurements."], "members": [{"member": "e⁻ + Mg(NH2)(NEt2) → Mg(NH2) + NEt2⁻", "ωB97M-V": 2.44, "PBE0-D3(BJ)": 2.26, "r²SCAN-D4": 2.17, "B2GP-PLYP-D3(BJ)": 2.37, "CCSD(T)": 2.41}, {"member": "e⁻ + Se(NH2)(NEt2) → Se(NH2) + NEt2⁻", "ωB97M-V": 1.22, "PBE0-D3(BJ)": 1.25, "r²SCAN-D4": 1.09, "B2GP-PLYP-D3(BJ)": 1.25, "CCSD(T)": 1.28}, {"member": "e⁻ + Te(NH2)(NEt2) → Te(NH2) + NEt2⁻", "ωB97M-V": 1.12, "PBE0-D3(BJ)": 1.15, "r²SCAN-D4": 0.97, "B2GP-PLYP-D3(BJ)": 1.17, "CCSD(T)": 1.17}], "agreement": {"margin": 0.05, "all methods": {"on_each_member's_sign": {"agree": 3, "disagree": 0}, "on_each_pair's_order": {"agree": 3, "disagree": 0}}, "PBE0-D3(BJ) against ωB97M-V": {"on_each_member's_sign": {"agree": 3, "disagree": 0}, "on_each_pair's_order": {"agree": 3, "disagree": 0}, "mean_difference": -0.04, "mean_absolute_difference_as_percent_of_the_mean_size": 5.0, "mean_absolute_difference_in_changes_between_members_as_percent_of_their_mean_size": 15.9}, "r²SCAN-D4 against ωB97M-V": {"on_each_member's_sign": {"agree": 3, "disagree": 0}, "on_each_pair's_order": {"agree": 3, "disagree": 0}, "mean_difference": -0.183, "mean_absolute_difference_as_percent_of_the_mean_size": 11.5, "mean_absolute_difference_in_changes_between_members_as_percent_of_their_mean_size": 10.6}, "B2GP-PLYP-D3(BJ) against ωB97M-V": {"on_each_member's_sign": {"agree": 3, "disagree": 0}, "on_each_pair's_order": {"agree": 3, "disagree": 0}, "mean_difference": 0.00333, "mean_absolute_difference_as_percent_of_the_mean_size": 3.1, "mean_absolute_difference_in_changes_between_members_as_percent_of_their_mean_size": 9.1}, "CCSD(T) against ωB97M-V": {"on_each_member's_sign": {"agree": 3, "disagree": 0}, "on_each_pair's_order": {"agree": 3, "disagree": 0}, "mean_difference": 0.0267, "mean_absolute_difference_as_percent_of_the_mean_size": 2.9, "mean_absolute_difference_in_changes_between_members_as_percent_of_their_mean_size": 6.8}}}, {"quantity": "the threshold at 0 K of dissociative ionisation, in eV", "methods_and_checks": ["A threshold is the least energy that an electron has to bring for the parts at rest, with no barrier or resonance calculated, and a negative one means that the step gives out energy. Single points in PySCF, in a triple-zeta basis with diffuse functions (quadruple zeta for CCSD(T)), on ωB97X-D3(BJ) structures, with a shared spin–orbit shift and, unless the value is vertical, zero-point energy. A member may never have been made. Each ion has the lowest form that any start reached. Other isomers weren't searched for, and may lie lower. The check that follows covers only the members that are marked as within it. On 16 measured thresholds of dissociative ionisation (of halomethanes, three hydrides and three carbonyls), ωB97M-V is off by a mean of 0.25 eV (2.1%), which passes the limit of 3% that was set beforehand, as do its trends."], "members": [{"member": "e⁻ + Mg(NH2)(NEt2) → Mg(NH2)⁺ + NEt2 + 2 e⁻", "ωB97M-V": 10.08, "PBE0-D3(BJ)": 10.04, "r²SCAN-D4": 9.95, "B2GP-PLYP-D3(BJ)": 10.17, "CCSD(T)": 10.22}, {"member": "e⁻ + Se(NH2)(NEt2) → Se(NH2)⁺ + NEt2 + 2 e⁻", "note": "In ωB97M-V, Se(NH2)⁺ is a mixture of spins (⟨S²⟩ is 0.27, against 0.00 for a pure singlet), and no energy is corrected for that.", "ωB97M-V": 10.42, "PBE0-D3(BJ)": 10.42, "r²SCAN-D4": 10.29, "B2GP-PLYP-D3(BJ)": 10.48, "CCSD(T)": 10.49}, {"member": "e⁻ + Te(NH2)(NEt2) → Te(NH2)⁺ + NEt2 + 2 e⁻", "note": "The methods disagree on the spin of Te(NH2)⁺: the singlet is lower in ωB97M-V, by up to 0.02 eV. The relaxed Te(NH2)⁺ is taken as the triplet in every method.", "ωB97M-V": 9.93, "PBE0-D3(BJ)": 9.84, "r²SCAN-D4": 9.65, "B2GP-PLYP-D3(BJ)": 9.93, "CCSD(T)": 10.04}], "agreement": {"margin": 0.05, "all methods": {"on_each_member's_sign": {"agree": 3, "disagree": 0}, "on_each_pair's_order": {"agree": 3, "disagree": 0}}, "PBE0-D3(BJ) against ωB97M-V": {"on_each_member's_sign": {"agree": 3, "disagree": 0}, "on_each_pair's_order": {"agree": 3, "disagree": 0}, "mean_difference": -0.0433, "mean_absolute_difference_as_percent_of_the_mean_size": 0.4, "mean_absolute_difference_in_changes_between_members_as_percent_of_their_mean_size": 18.4}, "r²SCAN-D4 against ωB97M-V": {"on_each_member's_sign": {"agree": 3, "disagree": 0}, "on_each_pair's_order": {"agree": 3, "disagree": 0}, "mean_difference": -0.18, "mean_absolute_difference_as_percent_of_the_mean_size": 1.8, "mean_absolute_difference_in_changes_between_members_as_percent_of_their_mean_size": 30.6}, "B2GP-PLYP-D3(BJ) against ωB97M-V": {"on_each_member's_sign": {"agree": 3, "disagree": 0}, "on_each_pair's_order": {"agree": 3, "disagree": 0}, "mean_difference": 0.05, "mean_absolute_difference_as_percent_of_the_mean_size": 0.5, "mean_absolute_difference_in_changes_between_members_as_percent_of_their_mean_size": 18.4}, "CCSD(T) against ωB97M-V": {"on_each_member's_sign": {"agree": 3, "disagree": 0}, "on_each_pair's_order": {"agree": 3, "disagree": 0}, "mean_difference": 0.107, "mean_absolute_difference_as_percent_of_the_mean_size": 1.1, "mean_absolute_difference_in_changes_between_members_as_percent_of_their_mean_size": 14.3}}}, {"quantity": "the threshold at 0 K of dissociative attachment, with the electron on what remains, in eV", "methods_and_checks": ["A threshold is the least energy that an electron has to bring for the parts at rest, with no barrier or resonance calculated, and a negative one means that the step gives out energy. Single points in PySCF, in a triple-zeta basis with diffuse functions (quadruple zeta for CCSD(T)), on ωB97X-D3(BJ) structures, with a shared spin–orbit shift and, unless the value is vertical, zero-point energy. A member may never have been made. Each ion has the lowest form that any start reached. Other isomers weren't searched for, and may lie lower. Thresholds of attachment aren't checked against measurements."], "members": [{"member": "e⁻ + Mg(NH2)(NEt2) → Mg(NH2)⁻ + NEt2", "ωB97M-V": 2.02, "PBE0-D3(BJ)": 1.84, "r²SCAN-D4": 1.85, "B2GP-PLYP-D3(BJ)": 2.09, "CCSD(T)": 2.05}, {"member": "e⁻ + Se(NH2)(NEt2) → Se(NH2)⁻ + NEt2", "ωB97M-V": 0.57, "PBE0-D3(BJ)": 0.57, "r²SCAN-D4": 0.41, "B2GP-PLYP-D3(BJ)": 0.62, "CCSD(T)": 0.6}, {"member": "e⁻ + Te(NH2)(NEt2) → Te(NH2)⁻ + NEt2", "ωB97M-V": 0.24, "PBE0-D3(BJ)": 0.22, "r²SCAN-D4": 0.07, "B2GP-PLYP-D3(BJ)": 0.33, "CCSD(T)": 0.29}], "agreement": {"margin": 0.05, "all methods": {"on_each_member's_sign": {"agree": 3, "disagree": 0}, "on_each_pair's_order": {"agree": 3, "disagree": 0}}, "PBE0-D3(BJ) against ωB97M-V": {"on_each_member's_sign": {"agree": 3, "disagree": 0}, "on_each_pair's_order": {"agree": 3, "disagree": 0}, "mean_difference": -0.0667, "mean_absolute_difference_as_percent_of_the_mean_size": 7.1, "mean_absolute_difference_in_changes_between_members_as_percent_of_their_mean_size": 10.1}, "r²SCAN-D4 against ωB97M-V": {"on_each_member's_sign": {"agree": 3, "disagree": 0}, "on_each_pair's_order": {"agree": 3, "disagree": 0}, "mean_difference": -0.167, "mean_absolute_difference_as_percent_of_the_mean_size": 17.7, "mean_absolute_difference_in_changes_between_members_as_percent_of_their_mean_size": 0.6}, "B2GP-PLYP-D3(BJ) against ωB97M-V": {"on_each_member's_sign": {"agree": 3, "disagree": 0}, "on_each_pair's_order": {"agree": 3, "disagree": 0}, "mean_difference": 0.07, "mean_absolute_difference_as_percent_of_the_mean_size": 7.4, "mean_absolute_difference_in_changes_between_members_as_percent_of_their_mean_size": 2.2}, "CCSD(T) against ωB97M-V": {"on_each_member's_sign": {"agree": 3, "disagree": 0}, "on_each_pair's_order": {"agree": 3, "disagree": 0}, "mean_difference": 0.0367, "mean_absolute_difference_as_percent_of_the_mean_size": 3.9, "mean_absolute_difference_in_changes_between_members_as_percent_of_their_mean_size": 1.1}}}]}